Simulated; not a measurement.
{"formula": "AuAsO4", "space_group": "C2/c", "property": "lattice thermal conductivity", "of": {"temperature_K": 300}, "method": {"name": "the phonons' Boltzmann equation with three-phonon, four-phonon and isotope scattering, and wave-like tunnelling between branches, on forces from r²SCAN", "program": "The DFT code, phono3py 4.13 and FourPhonon 1.3, with our own scripts for the force constants", "known_error": "In our test of r²SCAN near 300 K on 44 crystals that are bonded in three dimensions, it lay typically 13% above single crystals' measured values and 50% above polycrystals', and one in ten was off by a factor of 2."}, "notes": ["The crystal is taken as perfectly ordered, and any mixing of its elements on one kind of site, as in a solid solution, would usually lower the conductivity, and greatly if their masses differ widely.", "The conductivity is a mean over directions, for the perfect lattice as it is at 0 K, whether or not that survives to this temperature.", "The force constants were fitted to the forces in 118 randomly displaced supercells, with Born charges found by perturbation theory with r²SCAN.", "The strongest bonds set the cubic forces' share, which says little of a loosely held atom.", "The carriers' medians are weighted by the heat that each mode carries, and that of the free path needn't be the product of the other two. These medians follow whichever modes still carry the heat, so more scattering can raise them.", "The carriers' speed along a direction is only its part that way, and the figures that name no direction are of the mean.", "Branches are counted from the lowest at each wavevector.", "The phonons' mesh has 630 wavevectors, and a listed mode's share of the heat is that of all its equivalent wavevectors together. The modes nearest Γ also stand for the longer waves that the mesh misses, so their shares, and those of the lowest frequencies, depend on the mesh. The four-phonon rates are sampled at random, so the lifetime and share of a mode that is scattered mostly that way can be far off.", "Tunnelling between branches is in the conductivity, and is left out of the shares of the heat and of the medians.", "The grains' walls are taken to scatter every phonon. The values by axis within one grain have the bulk crystal's tunnelling.", "An element's sites are numbered in the order in which the structure lists them.", "Wavevectors q are in the reciprocal axes of the conventional cell.", "The values leave out spin–orbit coupling.", "The remaining notes are on the crystal's structure and ground state.", "In our tests on compounds of Rh, Ir, Pd, Pt or Au with oxygen or a halogen, the gap in r²SCAN was typically 30 to 50% narrower than HSE06's, which may itself be too wide."], "structure": {"cell": {"a": 8.031, "b": 5.879, "c": 7.849, "beta": 96.33}, "sites": [["Au", "4c", 0.25, 0.25, 0], ["As", "4e", 0, 0.0658, 0.25], ["O", "8f", 0.0212, 0.2291, 0.0743], ["O", "8f", 0.1808, 0.0861, 0.7826]], "relaxed_in": "r²SCAN", "starting_structure": "a calculated one from the Materials Project"}, "values": {"conductivity_W_per_m_K": 8.6, "conductivity_by_axis_W_per_m_K": {"a": 12, "b": 4.0, "c": 10}, "principal_conductivities_W_per_m_K": [4.0, 9.4, 12], "isotopically_pure_conductivity_W_per_m_K": 8.6, "conductivity_in_100_nm_grains_W_per_m_K": 5.4, "conductivity_by_axis_within_one_100_nm_grain_W_per_m_K": {"a": 7.3, "b": 2.4, "c": 6.7}, "frequency_below_which_heat_is_carried_in_100_nm_grains_cm-1": {"50%": 70, "90%": 206}, "percent_of_heat_by_the_lowest_three_branches_in_100_nm_grains": 51, "lattice_thermal_diffusivity_mm2_per_s": 4.4, "isochoric_heat_capacity_MJ_per_m3_K": 1.94, "heat_carriers": {"median_free_path_nm": 41, "median_speed_km_per_s": 2.3, "median_lifetime_ps": 18, "percent_of_heat_capacity_that_carries_half_the_heat": 1.9}, "heat_carriers_along_the_best_direction": {"median_speed_km_per_s": 2.0, "median_lifetime_ps": 27, "percent_of_heat_capacity_that_carries_half_the_heat": 0.86}, "heat_carriers_along_the_worst_direction": {"median_speed_km_per_s": 1.3, "median_lifetime_ps": 23, "percent_of_heat_capacity_that_carries_half_the_heat": 0.67}, "frequency_below_which_heat_is_carried_cm-1": {"50%": 45, "90%": 173}, "percent_of_heat_by_frequency_cm-1": {"0 to 25": 23, "25 to 50": 34, "50 to 75": 11, "75 to 100": 10, "100 to 125": 6, "125 to 150": 4, "150 to 175": 2, "175 to 200": 3, "200 to 225": 2, "over 225": 5}, "percent_of_heat_by_branch": {"1": 19, "2": 21, "3": 27, "4": 5, "5": 7, "6": 6, "7 to 36": 16}, "modes_that_carry_the_most_heat": [{"branch": 3, "at": "q = (0, 0, 1/7)", "equivalent_wavevectors": 2, "frequency_cm-1": 22, "speed_km_per_s": 4.2, "lifetime_ps": 170, "percent_of_heat": 3.9}, {"branch": 3, "at": "q = (1/5, 0, 0)", "equivalent_wavevectors": 2, "frequency_cm-1": 30, "speed_km_per_s": 4.2, "lifetime_ps": 87, "percent_of_heat": 3.0}, {"branch": 3, "at": "q = (0, 1/9, 1/7)", "equivalent_wavevectors": 4, "frequency_cm-1": 27, "speed_km_per_s": 3.3, "lifetime_ps": 78, "percent_of_heat": 2.1}, {"branch": 3, "at": "q = (1/5, 1/9, 0)", "equivalent_wavevectors": 4, "frequency_cm-1": 34, "speed_km_per_s": 3.3, "lifetime_ps": 53, "percent_of_heat": 1.7}, {"branch": 3, "at": "q = (1/5, 1/9, −1/7)", "equivalent_wavevectors": 4, "frequency_cm-1": 47, "speed_km_per_s": 4.2, "lifetime_ps": 30, "percent_of_heat": 1.4}, {"branch": 3, "at": "q = (0, 1/9, 0)", "equivalent_wavevectors": 2, "frequency_cm-1": 13, "speed_km_per_s": 2.0, "lifetime_ps": 220, "percent_of_heat": 1.2}, {"branch": 2, "at": "q = (1/5, 0, 0)", "equivalent_wavevectors": 2, "frequency_cm-1": 19, "speed_km_per_s": 2.5, "lifetime_ps": 89, "percent_of_heat": 1.1}, {"branch": 2, "at": "q = (0, 1/9, 1/7)", "equivalent_wavevectors": 4, "frequency_cm-1": 21, "speed_km_per_s": 2.5, "lifetime_ps": 72, "percent_of_heat": 1.1}], "heat_capacity_weighted_anharmonic_linewidth_percent_of_frequency": 1.5, "cubic_forces_at_classical_thermal_displacements_percent_of_harmonic": 15, "four_phonon_percent_of_heat_carrying_phonons_scattering": 26, "tunnelling_percent_of_conductivity": 3}, "ground_state": {"method": "r²SCAN", "program": "dft", "energy_above_hull_meV_per_atom": 0, "magnetic_order": "none"}, "notes_on_the_results": {"notes": ["The direction of the lowest principal value lies along b.", "The conductivity would be 43% higher without four-phonon scattering, and 1% lower in the relaxation-time approximation.", "Our own correction for the longest sound waves, which phono3py's mesh samples poorly, gives 11% of the conductivity.", "Tunnelling isn't calculated again for the mean values without four-phonon scattering, with one isotope of each element and in grains, but is held at 0.24 W/(m K).", "By the fitted force constants, the lowest optical mode at Γ is 85 cm⁻¹, moving the atoms mostly along b, with 82% of its kinetic energy on Au and 14% on O; and the lowest mode of the waves that double the cell, at q = (1/2, 1/2, 0), is 23 cm⁻¹, with 38% of its kinetic energy on Au, 32% on As and 30% on O (17% on O2 and 13% on O1). Under 40 cm⁻¹ the fit can be off by tens of cm⁻¹, and can hide a weak instability.", "A separate calculation of its harmonic spectrum, by frozen waves, found no imaginary mode at its own wavevectors."]}, "run_times": {"this_property": ["Drawing of randomly displaced supercells: 2 s on 4 vCPUs (AMD EPYC).", "r²SCAN single point, 66 runs: from 13 s (36 atoms, 6 k-points) to 29 s (60 atoms, 4 k-points) on 4 vCPUs (AMD EPYC), summing to 23 min.", "r²SCAN single point, 56 runs: from 8 s (48 atoms, 2×2×2 k-mesh) to 20 s (60 atoms, 6 k-points) on 16 vCPUs (AMD EPYC), summing to 11 min.", "r²SCAN DFPT permittivity and Born charges with their ground state (12 atoms, 96 k-points, further k-points of its own for the field's response): 17 s on 16 vCPUs (AMD EPYC).", "phono3py and FourPhonon, phonon Boltzmann transport with three-phonon scattering and randomly sampled four-phonon processes, after a fit of force constants to given forces (12 atoms, 630 three-phonon q-points): 4.3 min on 16 vCPUs (AMD EPYC).", "Together these used 5.8 vCPU-hours."]}}